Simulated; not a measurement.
{"formula": "W2Cr3Mn", "space_group": "R-3m", "property": "electric field gradients and quadrupole couplings", "method": {"name": "r²SCAN", "program": "dft", "known_error": "In our tests on 74 crystals, none a known magnet or with a U, 83 quadrupole couplings lay typically 10% from the measured ones, but small ones can be far off, and in four salts with nearly degenerate d orbitals Fe's Mössbauer splittings were mostly 1.6 to 3 times too large."}, "notes": ["The gradients are for atoms at rest. Vzz is the tensor's principal value of largest size. A coupling is the size of eQVzz/h, for the isotope's tabulated quadrupole moment Q (Stone, IAEA, INDC(NDS)-0833, 2021).", "Spin–orbit coupling is left out, which can move the gradients at and beside W. In our tests it moved some heavy elements' by next to nothing, and Bi's in Bi₂Se₃ by over half.", "We haven't compared a gradient at W with measurement, so the known error doesn't cover it.", "The remaining notes are on the crystal's structure and ground state.", "r²SCAN puts the magnetic metals Cr, Fe and Co too low in energy beside many of their compounds, so one that has been made can seem unstable, most of all where that element is among its competing phases.", "A non-collinear magnetic order, of which none was calculated, may be lower.", "r²SCAN can give a metal moments that are too large, or that the real one lacks, and can choose the wrong order."], "caution": "Some of these results are doubtful; see the notes after them.", "structure": {"cell": {"a": 4.707, "c": 12.168}, "sites": [["W", "6c", 0, 0, 0.3781], ["Cr", "9d", 0.5, 0, 0.5], ["Mn", "3a", 0, 0, 0]], "relaxed_in": "r²SCAN", "starting_structure": "a calculated one from the Alexandria database"}, "values": {"sites": {"W": {"Vzz_1e21_V_per_m2": 3.3, "asymmetry": 0.18}, "Cr": {"Vzz_1e21_V_per_m2": 2.51, "asymmetry": 0.28, "isotope": "53Cr", "quadrupole_coupling_size_MHz": 9.11, "highest_NQR_line_MHz": 4.61}, "Mn": {"Vzz_1e21_V_per_m2": -2.45, "asymmetry": 0.25, "Vzz_axis": "at 42° to its shortest bond (to Cr)", "isotope": "55Mn", "quadrupole_coupling_size_MHz": 19.6, "highest_NQR_line_MHz": 5.79}}}, "ground_state": {"method": "r²SCAN", "program": "dft", "energy_above_hull_meV_per_atom": 234, "magnetic_order": "antiferromagnetic", "kind_of_order_is_decided_in_this_method": false}, "notes_on_the_results": {"notes": ["By Löwdin's projections, Mn's d orbitals hold 5.74 electrons, and dxy + dx²−y² − (dxz + dyz)/2 − dz² is −0.11, with z along the axis of Vzz. These counts move charge from anions to cations, so they compare only between sites with like neighbours, and to about 0.03 electron. A positive imbalance makes Vzz more positive, but uneven p orbitals, which aren't counted, often outweigh it.", "At W and Cr, a coarser mesh of k-points may change the gradient by up to a quarter, or by 0.04 × 10²¹ V/m² where it is small.", "The gradients are those of the magnetic state, whose order, uneven filling of the orbitals or slight distortion can give a site a gradient or an asymmetry that the structure's symmetry forbids. Where it makes a site's atoms differ, the largest is given. Vzz runs from +2.15 to +2.51 at Cr. An NQR line leaves out the hyperfine field of that order, which would split it.", "The remaining notes are on the crystal's structure and ground state.", "The magnetic order is undecided, since the lowest states are too close to rank with confidence.", "In its magnetic order, a distortion strains the crystal by up to 0.4%, which is averaged out in the structure that is given."]}, "run_times": {"this_property": ["r²SCAN single point with electric field gradients, 2 runs (12 atoms, spin-polarised): 49 s (560 k-points) and 63 s (1,200 k-points) on 16 vCPUs (AMD EPYC).", "r²SCAN single point (12 atoms, 560 k-points, spin-polarised): 59 s on 16 vCPUs (AMD EPYC).", "Together these used 46 vCPU-minutes."]}}